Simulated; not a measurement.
{"material": "amorphous Si₀.₆Hf₀.₄O₁.₂₂N₀.₅₂ on 4H-SiC", "family": "amorphous insulators on GaN and silicon carbide", "design": {"channel": "4H-SiC", "host": "Si", "guest": "Hf", "share": 0.4, "nitrogen": 0.3}, "what": "one periodic stack of amorphous Si₀.₆Hf₀.₄O₁.₂₂N₀.₅₂ and 4H-SiC(0001), with two interfaces", "formula": "Hf16C120H24N24O56Si144", "method": "Quenched from the melt with the learned potential PET-MAD, and partly relaxed in r²SCAN with the channel's inner planes held. The barriers use this stack's line-up, HSE06 edges for the channel, and dielectric-dependent PBE0 edges for the vibrating glass. The channel is two mirrored halves, whose backs are capped with hydrogen and face each other across a gap.", "check_against_measurements": {"summary": "Barriers for holes were compared with 18 photoemission values from three groups, mostly of simple oxides on GaN. A change of insulator within one group's values was 0.63 eV off, against 1.03 eV for predicting no change, but among the metal oxides alone it was hardly better than predicting no change. Barriers for electrons failed the same check (1.6 eV off, no better than no change), and oxynitrides, the interface's own dipole and the other properties are unchecked.", "properties": {"barrier for holes": {"bar": "missed, with an error in a change of 0.63 eV, where 0.5 was allowed and predicting no change gives 1.03", "least_change_taken_as_resolved": "0.65 eV"}}, "failed": {"barrier for electrons": "an error in a change of 1.63 eV, against a bar of 0.50 and 1.60 for predicting no change"}}, "known_limit": "Against 12 measured cases on GaN and SiC, ten of this method's conduction edges were within about 0.8 eV, as often high as low. MgO's was about 3 eV too low, and that of an oxide of Al and Ti 1.5 eV too high. So a change in the barrier for electrons between insulators was no better than predicting none.", "caveats": ["By our own rule, a cell is partly crystallised if its cations' strongest Bragg peak is over half a perfect crystal's. Glassy ones have 0.15 to 0.4 of it, and some lie between.", "The hybrid's gaps of these glasses can miss those of real films by about 2 eV either way. Silica's is 9.9 eV against a measured 8.9 (Afanas'ev and Stesmans, 2000), and MgO's barriers on GaN are 2.3 eV for holes and 0.1 for electrons, against a measured 1.2 and 2.8 (Supardan and colleagues, 2019)."], "against_photoemission": "This very pair wasn't compared. In the check's SiO₂ on 4H-SiC, the insulator's conduction edge over the channel's valence edge is 0.13 eV above one group's measured value, and the barrier for holes is 0.88 eV above one group's measured value. Nitrogen moves the valence edge, and this design may miss by another amount.", "quench_ps": 13.8, "partly_crystallised": false, "strongest_bragg_peak_of_the_cations": 0.355, "barriers_ev": {"electrons": 0.639, "holes": 2.072}, "r2scan_gap_at_one_k_point_ev": 2.18, "largest_force_left_ev_angstrom": 0.093, "structure_from_learned_potential": {"lattice_angstrom": [[9.228, 5.328, 0.0], [-9.228, 5.328, 0.0], [0.0, 0.0, 45.686]], "sites_fractional": [["Si", 0.0039, 0.503, 0.5979], ["Si", 0.1651, 0.8336, 0.5998], ["Si", 0.9961, 0.0012, 0.6009], ["Si", 0.1715, 0.3411, 0.5999], ["Si", 0.3375, 0.6771, 0.6008], ["Si", 0.3284, 0.1695, 0.6024], ["Si", 0.5156, 0.5022, 0.6021], ["Si", 0.6652, 0.8333, 0.5995], ["Si", 0.5026, 0.0093, 0.601], ["Si", 0.6748, 0.3367, 0.5978], ["Si", 0.8392, 0.6728, 0.5986], ["Si", 0.8416, 0.1747, 0.5976], ["C", 0.1704, 0.6703, 0.5857], ["C", 0.3329, 0.0044, 0.5878], ["C", 0.1657, 0.1703, 0.5872], ["C", 0.3449, 0.5081, 0.5887], ["C", 0.5017, 0.8406, 0.5864], ["C", 0.5014, 0.3318, 0.5874], ["C", 0.6705, 0.6688, 0.5861], ["C", 0.8323, 0.0019, 0.5859], ["C", 0.6711, 0.17, 0.5856], ["C", 0.8374, 0.5052, 0.585], ["C", 0.0034, 0.8388, 0.5853], ["C", 0.0067, 0.3391, 0.5844], ["Si", 0.1677, 0.6675, 0.5445], ["Si", 0.3329, 0.001, 0.5455], ["Si", 0.1663, 0.1668, 0.5454], ["Si", 0.3363, 0.502, 0.5458], ["Si", 0.4999, 0.8347, 0.545], ["Si", 0.4994, 0.3327, 0.5452], ["Si", 0.6667, 0.6666, 0.5447], ["Si", 0.8332, 1.0, 0.5447], ["Si", 0.6669, 0.1666, 0.5444], ["Si", 0.834, 0.5011, 0.5441], ["Si", 0.0007, 0.8345, 0.5445], ["Si", 0.0014, 0.3341, 0.5439], ["C", 0.1667, 0.5, 0.5311], ["C", 0.3333, 0.8333, 0.5311], ["C", 0.1667, 1.0, 0.5311], ["C", 0.3333, 0.3333, 0.5311], ["C", 0.5, 0.6667, 0.5311], ["C", 0.5, 0.1667, 0.5311], ["C", 0.6667, 0.5, 0.5311], ["C", 0.8333, 0.8333, 0.5311], ["C", 0.6667, 1.0, 0.5311], ["C", 0.8333, 0.3333, 0.5311], ["C", 0.0, 0.6667, 0.5311], ["C", 0.0, 0.1667, 0.5311], ["Si", 0.1667, 0.5, 0.4896], ["Si", 0.3333, 0.8333, 0.4896], ["Si", 0.1667, 1.0, 0.4896], ["Si", 0.3333, 0.3333, 0.4896], ["Si", 0.5, 0.6667, 0.4896], ["Si", 0.5, 0.1667, 0.4896], ["Si", 0.6667, 0.5, 0.4896], ["Si", 0.8333, 0.8333, 0.4896], ["Si", 0.6667, 1.0, 0.4896], ["Si", 0.8333, 0.3333, 0.4896], ["Si", 0.0, 0.6667, 0.4896], ["Si", 0.0, 0.1667, 0.4896], ["C", 0.1667, 0.6667, 0.4758], ["C", 0.3333, 0.0, 0.4758], ["C", 0.1667, 0.1667, 0.4758], ["C", 0.3333, 0.5, 0.4758], ["C", 0.5, 0.8333, 0.4758], ["C", 0.5, 0.3333, 0.4758], ["C", 0.6667, 0.6667, 0.4758], ["C", 0.8333, 0.0, 0.4758], ["C", 0.6667, 0.1667, 0.4758], ["C", 0.8333, 0.5, 0.4758], ["C", 0.0, 0.8333, 0.4758], ["C", 0.0, 0.3333, 0.4758], ["Si", 0.1667, 0.6667, 0.4345], ["Si", 0.3333, 0.0, 0.4345], ["Si", 0.1667, 0.1667, 0.4345], ["Si", 0.3333, 0.5, 0.4345], ["Si", 0.5, 0.8333, 0.4345], ["Si", 0.5, 0.3333, 0.4345], ["Si", 0.6667, 0.6667, 0.4345], ["Si", 0.8333, 0.0, 0.4345], ["Si", 0.6667, 0.1667, 0.4345], ["Si", 0.8333, 0.5, 0.4345], ["Si", 0.0, 0.8333, 0.4345], ["Si", 0.0, 0.3333, 0.4345], ["C", 1.0, 0.5, 0.4208], ["C", 0.1667, 0.8333, 0.4208], ["C", 0.0, 0.0, 0.4208], ["C", 0.1667, 0.3333, 0.4208], ["C", 0.3333, 0.6667, 0.4208], ["C", 0.3333, 0.1667, 0.4208], ["C", 0.5, 0.5, 0.4208], ["C", 0.6667, 0.8333, 0.4208], ["C", 0.5, 1.0, 0.4208], ["C", 0.6667, 0.3333, 0.4208], ["C", 0.8333, 0.6667, 0.4208], ["C", 0.8333, 0.1667, 0.4208], ["Si", 1.0, 0.5, 0.3794], ["Si", 0.1667, 0.8333, 0.3794], ["Si", 0.0, 0.0, 0.3794], ["Si", 0.1667, 0.3333, 0.3794], ["Si", 0.3333, 0.6667, 0.3794], ["Si", 0.3333, 0.1667, 0.3794], ["Si", 0.5, 0.5, 0.3794], ["Si", 0.6667, 0.8333, 0.3794], ["Si", 0.5, 1.0, 0.3794], ["Si", 0.6667, 0.3333, 0.3794], ["Si", 0.8333, 0.6667, 0.3794], ["Si", 0.8333, 0.1667, 0.3794], ["C", 0.1667, 0.6667, 0.3656], ["C", 0.3333, 0.0, 0.3656], ["C", 0.1667, 0.1667, 0.3656], ["C", 0.3333, 0.5, 0.3656], ["C", 0.5, 0.8333, 0.3656], ["C", 0.5, 0.3333, 0.3656], ["C", 0.6667, 0.6667, 0.3656], ["C", 0.8333, 0.0, 0.3656], ["C", 0.6667, 0.1667, 0.3656], ["C", 0.8333, 0.5, 0.3656], ["C", 0.0, 0.8333, 0.3656], ["C", 0.0, 0.3333, 0.3656], ["H", 0.1667, 0.6667, 0.3422], ["H", 0.3333, 0.0, 0.3422], ["H", 0.1667, 0.1667, 0.3422], ["H", 0.3333, 0.5, 0.3422], ["H", 0.5, 0.8333, 0.3422], ["H", 0.5, 0.3333, 0.3422], ["H", 0.6667, 0.6667, 0.3422], ["H", 0.8333, 0.0, 0.3422], ["H", 0.6667, 0.1667, 0.3422], ["H", 0.8333, 0.5, 0.3422], ["H", 0.0, 0.8333, 0.3422], ["H", 0.0, 0.3333, 0.3422], ["Si", 0.0033, 0.5055, 0.0016], ["Si", 0.1679, 0.833, 0.9987], ["Si", 0.0067, 0.0031, 0.001], ["Si", 0.1607, 0.3305, 0.0024], ["Si", 0.3314, 0.6658, 0.0002], ["Si", 0.3384, 0.1668, 0.0031], ["Si", 0.494, 0.4946, 0.9993], ["Si", 0.6687, 0.8408, 0.9942], ["Si", 0.5007, 0.0022, 0.9968], ["Si", 0.6656, 0.3336, 0.0008], ["Si", 0.8307, 0.6649, 0.9991], ["Si", 0.8275, 0.1722, 0.9999], ["C", 0.1681, 0.6694, 0.0149], ["C", 0.3348, 0.9984, 0.0135], ["C", 0.1691, 0.168, 0.0148], ["C", 0.3301, 0.4973, 0.0137], ["C", 0.5027, 0.8357, 0.0114], ["C", 0.5016, 0.3362, 0.0153], ["C", 0.6627, 0.6684, 0.0105], ["C", 0.8357, 0.0035, 0.011], ["C", 0.6621, 0.1656, 0.0144], ["C", 0.8334, 0.5013, 0.0138], ["C", 0.999, 0.8335, 0.0133], ["C", 0.9971, 0.3344, 0.0147], ["Si", 0.1672, 0.6677, 0.0554], ["Si", 0.3342, 0.999, 0.0548], ["Si", 0.1669, 0.1666, 0.056], ["Si", 0.333, 0.4997, 0.0552], ["Si", 0.5013, 0.8344, 0.0538], ["Si", 0.5007, 0.3342, 0.0558], ["Si", 0.6656, 0.6676, 0.0537], ["Si", 0.8327, 0.9997, 0.0541], ["Si", 0.6652, 0.1659, 0.0551], ["Si", 0.8333, 0.5004, 0.0551], ["Si", 0.9999, 0.8332, 0.0548], ["Si", 0.9992, 0.3335, 0.0557], ["C", 0.1667, 0.5, 0.0688], ["C", 0.3333, 0.8333, 0.0688], ["C", 0.1667, 1.0, 0.0688], ["C", 0.3333, 0.3333, 0.0688], ["C", 0.5, 0.6667, 0.0688], ["C", 0.5, 0.1667, 0.0688], ["C", 0.6667, 0.5, 0.0688], ["C", 0.8333, 0.8333, 0.0688], ["C", 0.6667, 1.0, 0.0688], ["C", 0.8333, 0.3333, 0.0688], ["C", 0.0, 0.6667, 0.0688], ["C", 0.0, 0.1667, 0.0688], ["Si", 0.1667, 0.5, 0.1102], ["Si", 0.3333, 0.8333, 0.1102], ["Si", 0.1667, 1.0, 0.1102], ["Si", 0.3333, 0.3333, 0.1102], ["Si", 0.5, 0.6667, 0.1102], ["Si", 0.5, 0.1667, 0.1102], ["Si", 0.6667, 0.5, 0.1102], ["Si", 0.8333, 0.8333, 0.1102], ["Si", 0.6667, 1.0, 0.1102], ["Si", 0.8333, 0.3333, 0.1102], ["Si", 0.0, 0.6667, 0.1102], ["Si", 0.0, 0.1667, 0.1102], ["C", 0.1667, 0.6667, 0.124], ["C", 0.3333, 0.0, 0.124], ["C", 0.1667, 0.1667, 0.124], ["C", 0.3333, 0.5, 0.124], ["C", 0.5, 0.8333, 0.124], ["C", 0.5, 0.3333, 0.124], ["C", 0.6667, 0.6667, 0.124], ["C", 0.8333, 0.0, 0.124], ["C", 0.6667, 0.1667, 0.124], ["C", 0.8333, 0.5, 0.124], ["C", 0.0, 0.8333, 0.124], ["C", 0.0, 0.3333, 0.124], ["Si", 0.1667, 0.6667, 0.1653], ["Si", 0.3333, 0.0, 0.1653], ["Si", 0.1667, 0.1667, 0.1653], ["Si", 0.3333, 0.5, 0.1653], ["Si", 0.5, 0.8333, 0.1653], ["Si", 0.5, 0.3333, 0.1653], ["Si", 0.6667, 0.6667, 0.1653], ["Si", 0.8333, 0.0, 0.1653], ["Si", 0.6667, 0.1667, 0.1653], ["Si", 0.8333, 0.5, 0.1653], ["Si", 0.0, 0.8333, 0.1653], ["Si", 0.0, 0.3333, 0.1653], ["C", 1.0, 0.5, 0.179], ["C", 0.1667, 0.8333, 0.179], ["C", 0.0, 0.0, 0.179], ["C", 0.1667, 0.3333, 0.179], ["C", 0.3333, 0.6667, 0.179], ["C", 0.3333, 0.1667, 0.179], ["C", 0.5, 0.5, 0.179], ["C", 0.6667, 0.8333, 0.179], ["C", 0.5, 1.0, 0.179], ["C", 0.6667, 0.3333, 0.179], ["C", 0.8333, 0.6667, 0.179], ["C", 0.8333, 0.1667, 0.179], ["Si", 1.0, 0.5, 0.2205], ["Si", 0.1667, 0.8333, 0.2205], ["Si", 0.0, 0.0, 0.2205], ["Si", 0.1667, 0.3333, 0.2205], ["Si", 0.3333, 0.6667, 0.2205], ["Si", 0.3333, 0.1667, 0.2205], ["Si", 0.5, 0.5, 0.2205], ["Si", 0.6667, 0.8333, 0.2205], ["Si", 0.5, 1.0, 0.2205], ["Si", 0.6667, 0.3333, 0.2205], ["Si", 0.8333, 0.6667, 0.2205], ["Si", 0.8333, 0.1667, 0.2205], ["C", 0.1667, 0.6667, 0.2343], ["C", 0.3333, 0.0, 0.2343], ["C", 0.1667, 0.1667, 0.2343], ["C", 0.3333, 0.5, 0.2343], ["C", 0.5, 0.8333, 0.2343], ["C", 0.5, 0.3333, 0.2343], ["C", 0.6667, 0.6667, 0.2343], ["C", 0.8333, 0.0, 0.2343], ["C", 0.6667, 0.1667, 0.2343], ["C", 0.8333, 0.5, 0.2343], ["C", 0.0, 0.8333, 0.2343], ["C", 0.0, 0.3333, 0.2343], ["H", 0.1667, 0.6667, 0.2577], ["H", 0.3333, 0.0, 0.2577], ["H", 0.1667, 0.1667, 0.2577], ["H", 0.3333, 0.5, 0.2577], ["H", 0.5, 0.8333, 0.2577], ["H", 0.5, 0.3333, 0.2577], ["H", 0.6667, 0.6667, 0.2577], ["H", 0.8333, 0.0, 0.2577], ["H", 0.6667, 0.1667, 0.2577], ["H", 0.8333, 0.5, 0.2577], ["H", 0.0, 0.8333, 0.2577], ["H", 0.0, 0.3333, 0.2577], ["O", 0.972, 0.5237, 0.8501], ["Si", 0.9897, 0.8333, 0.6486], ["Si", 0.6062, 0.5164, 0.8337], ["Si", 0.1133, 0.7793, 0.7992], ["Si", 0.2204, 0.7449, 0.6596], ["O", 0.5043, 0.0327, 0.6364], ["O", 0.025, 0.1841, 0.8435], ["N", 0.0442, 0.7198, 0.908], ["O", 0.9413, 0.3434, 0.8131], ["O", 0.2952, 0.0237, 0.7566], ["O", 0.178, 0.3593, 0.6353], ["Si", 0.9017, 0.8755, 0.7089], ["O", 0.7939, 0.3791, 0.7426], ["O", 0.4954, 0.5856, 0.7723], ["Si", 0.3375, 0.2205, 0.6735], ["Hf", 0.3844, 0.3079, 0.8835], ["Hf", 0.9809, 0.347, 0.9385], ["O", 0.7303, 0.176, 0.6789], ["O", 0.0182, 0.5079, 0.9658], ["Si", 0.8246, 0.7065, 0.7948], ["O", 0.2615, 0.3888, 0.8198], ["N", 0.6748, 0.8718, 0.9553], ["O", 0.557, 0.4915, 0.6379], ["N", 0.5249, 0.621, 0.8297], ["N", 0.7508, 0.5676, 0.7684], ["Hf", 0.7888, 0.0142, 0.6591], ["N", 0.1421, 0.5997, 0.684], ["O", 0.3221, 0.6545, 0.9653], ["N", 0.6707, 0.9939, 0.9075], ["O", 0.1679, 0.1464, 0.7971], ["N", 0.3367, 0.703, 0.6393], ["Si", 0.3452, 0.5285, 0.8417], ["N", 0.7829, 0.4874, 0.6825], ["Si", 0.5601, 0.7198, 0.7971], ["N", 0.104, 0.4986, 0.9093], ["N", 0.9704, 0.9761, 0.638], ["O", 0.9958, 0.8304, 0.6847], ["O", 0.0472, 0.666, 0.7296], ["O", 0.0795, 0.203, 0.7409], ["O", 0.3125, 0.8703, 0.6837], ["Hf", 0.6194, 0.1964, 0.9316], ["O", 0.401, 0.7981, 0.9167], ["Si", 0.503, 0.7587, 0.6591], ["Hf", 0.9492, 0.5249, 0.892], ["Hf", 0.5101, 0.0614, 0.6806], ["N", 0.0095, 0.917, 0.7379], ["O", 0.8161, 0.3407, 0.9153], ["N", 0.2863, 0.8812, 0.8082], ["O", 0.04, 0.0188, 0.9635], ["Si", 0.4043, 0.309, 0.9455], ["N", 0.2543, 0.2445, 0.9225], ["O", 0.3438, 0.4647, 0.8737], ["Si", 0.6103, 0.0317, 0.8737], ["Si", 0.3799, 0.809, 0.8256], ["O", 0.267, 0.1779, 0.852], ["O", 0.5594, 0.4021, 0.8042], ["O", 0.7793, 0.6161, 0.8259], ["Hf", 0.2368, 0.4719, 0.6712], ["O", 0.8708, 0.8764, 0.9134], ["O", 0.0037, 0.4944, 0.6332], ["O", 0.4464, 0.6157, 0.6789], ["O", 0.867, 0.0796, 0.7975], ["Hf", 0.985, 0.807, 0.9387], ["Si", 0.0693, 0.5247, 0.8236], ["Hf", 0.2849, 0.3657, 0.7338], ["Si", 0.5408, 0.8962, 0.9368], ["O", 0.2979, 0.0817, 0.6938], ["N", 0.138, 0.815, 0.6376], ["O", 0.7498, 0.1172, 0.8498], ["O", 0.6524, 0.3293, 0.9657], ["O", 0.1281, 0.3, 0.9658], ["N", 0.9978, 0.8394, 0.7958], ["O", 0.9556, 0.1359, 0.9258], ["Si", 0.8842, 0.1715, 0.8267], ["O", 0.0102, 0.3124, 0.6928], ["O", 0.573, 0.9036, 0.6801], ["N", 0.8896, 0.0184, 0.6974], ["N", 0.6494, 0.8225, 0.6367], ["O", 0.3461, 0.1724, 0.9675], ["O", 0.5145, 0.3139, 0.9198], ["Si", 0.6448, 0.4294, 0.6578], ["O", 0.7582, 0.7177, 0.7131], ["O", 0.312, 0.1811, 0.6384], ["N", 0.1609, 0.8249, 0.962], ["N", 0.2565, 0.622, 0.8336], ["Hf", 0.1916, 0.9155, 0.7226], ["N", 0.4911, 0.8285, 0.796], ["Si", 0.9522, 0.1754, 0.716], ["O", 0.5796, 0.4269, 0.8627], ["Hf", 0.7858, 0.3968, 0.7889], ["O", 0.2305, 0.5194, 0.7304], ["O", 0.8309, 0.6633, 0.9636], ["O", 0.4656, 0.364, 0.7467], ["Hf", 0.2052, 0.6927, 0.9345], ["O", 0.4652, 0.4594, 0.9636], ["Hf", 0.4379, 0.97, 0.7705], ["Si", 0.106, 0.1672, 0.9429], ["O", 0.5524, 0.1333, 0.8875], ["N", 0.2859, 0.3251, 0.6916], ["O", 0.7015, 0.3508, 0.6339], ["Hf", 0.8332, 0.583, 0.7227], ["O", 0.7371, 0.7958, 0.7907], ["N", 0.5126, 0.0112, 0.9587], ["O", 0.4806, 0.8975, 0.854], ["O", 0.5515, 0.0881, 0.7272], ["Hf", 0.8879, 0.3778, 0.6668], ["Si", 0.1795, 0.2182, 0.8288], ["Si", 0.1884, 0.6424, 0.7213], ["O", 0.8247, 0.1578, 0.7377], ["Hf", 0.9943, 0.0199, 0.7761], ["O", 0.8166, 0.1949, 0.9649], ["Si", 0.7005, 0.1978, 0.7447], ["Si", 0.797, 0.964, 0.9254], ["N", 0.0295, 0.5983, 0.7946], ["Si", 0.5617, 0.4761, 0.7716], ["O", 0.5162, 0.2853, 0.6753], ["O", 0.851, 0.6825, 0.6347], ["O", 0.3053, 0.7969, 0.7376], ["O", 0.8607, 0.192, 0.6334], ["N", 0.6418, 0.1822, 0.7802]]}, "structure_after_r2scan": {"lattice_angstrom": [[9.228, 5.328, 0.0], [-9.228, 5.328, 0.0], [0.0, 0.0, 45.686]], "sites_fractional": [["Si", 0.0014, 0.499, 0.598], ["Si", 0.1638, 0.8298, 0.5998], ["Si", 0.9946, 0.9974, 0.6011], ["Si", 0.1695, 0.337, 0.6], ["Si", 0.3349, 0.6725, 0.6006], ["Si", 0.3273, 0.1657, 0.602], ["Si", 0.5134, 0.4977, 0.602], ["Si", 0.6625, 0.8286, 0.5995], ["Si", 0.5009, 0.0051, 0.601], ["Si", 0.6726, 0.333, 0.5977], ["Si", 0.8368, 0.6685, 0.5986], ["Si", 0.8394, 0.1713, 0.5976], ["C", 0.1682, 0.6665, 0.5857], ["C", 0.3315, 0.0009, 0.5877], ["C", 0.1643, 0.1669, 0.5872], ["C", 0.3429, 0.5043, 0.5888], ["C", 0.4996, 0.8366, 0.5863], ["C", 0.4998, 0.3284, 0.5872], ["C", 0.6687, 0.6651, 0.586], ["C", 0.8307, 0.9988, 0.5862], ["C", 0.6693, 0.1667, 0.5856], ["C", 0.8353, 0.5016, 0.585], ["C", 0.0018, 0.8352, 0.5854], ["C", 0.0048, 0.3356, 0.5845], ["Si", 0.1673, 0.6668, 0.5446], ["Si", 0.3327, 0.0003, 0.5455], ["Si", 0.1658, 0.1661, 0.5454], ["Si", 0.3361, 0.5012, 0.5458], ["Si", 0.4996, 0.8341, 0.545], ["Si", 0.4991, 0.3321, 0.5451], ["Si", 0.6665, 0.6659, 0.5447], ["Si", 0.8328, 0.9995, 0.5448], ["Si", 0.6666, 0.166, 0.5444], ["Si", 0.8338, 0.5006, 0.5441], ["Si", 0.0005, 0.834, 0.5446], ["Si", 0.0011, 0.3336, 0.544], ["C", 0.1667, 0.5, 0.5311], ["C", 0.3333, 0.8333, 0.5311], ["C", 0.1667, 1.0, 0.5311], ["C", 0.3333, 0.3333, 0.5311], ["C", 0.5, 0.6667, 0.5311], ["C", 0.5, 0.1667, 0.5311], ["C", 0.6667, 0.5, 0.5311], ["C", 0.8333, 0.8333, 0.5311], ["C", 0.6667, 1.0, 0.5311], ["C", 0.8333, 0.3333, 0.5311], ["C", 0.0, 0.6667, 0.5311], ["C", 0.0, 0.1667, 0.5311], ["Si", 0.1667, 0.5, 0.4896], ["Si", 0.3333, 0.8333, 0.4896], ["Si", 0.1667, 1.0, 0.4896], ["Si", 0.3333, 0.3333, 0.4896], ["Si", 0.5, 0.6667, 0.4896], ["Si", 0.5, 0.1667, 0.4896], ["Si", 0.6667, 0.5, 0.4896], ["Si", 0.8333, 0.8333, 0.4896], ["Si", 0.6667, 1.0, 0.4896], ["Si", 0.8333, 0.3333, 0.4896], ["Si", 0.0, 0.6667, 0.4896], ["Si", 0.0, 0.1667, 0.4896], ["C", 0.1667, 0.6667, 0.4758], ["C", 0.3333, 0.0, 0.4758], ["C", 0.1667, 0.1667, 0.4758], ["C", 0.3333, 0.5, 0.4758], ["C", 0.5, 0.8333, 0.4758], ["C", 0.5, 0.3333, 0.4758], ["C", 0.6667, 0.6667, 0.4758], ["C", 0.8333, 0.0, 0.4758], ["C", 0.6667, 0.1667, 0.4758], ["C", 0.8333, 0.5, 0.4758], ["C", 0.0, 0.8333, 0.4758], ["C", 0.0, 0.3333, 0.4758], ["Si", 0.1667, 0.6667, 0.4345], ["Si", 0.3333, 0.0, 0.4345], ["Si", 0.1667, 0.1667, 0.4345], ["Si", 0.3333, 0.5, 0.4345], ["Si", 0.5, 0.8333, 0.4345], ["Si", 0.5, 0.3333, 0.4345], ["Si", 0.6667, 0.6667, 0.4345], ["Si", 0.8333, 0.0, 0.4345], ["Si", 0.6667, 0.1667, 0.4345], ["Si", 0.8333, 0.5, 0.4345], ["Si", 0.0, 0.8333, 0.4345], ["Si", 0.0, 0.3333, 0.4345], ["C", 1.0, 0.5, 0.4208], ["C", 0.1667, 0.8333, 0.4208], ["C", 0.0, 0.0, 0.4208], ["C", 0.1667, 0.3333, 0.4208], ["C", 0.3333, 0.6667, 0.4208], ["C", 0.3333, 0.1667, 0.4208], ["C", 0.5, 0.5, 0.4208], ["C", 0.6667, 0.8333, 0.4208], ["C", 0.5, 1.0, 0.4208], ["C", 0.6667, 0.3333, 0.4208], ["C", 0.8333, 0.6667, 0.4208], ["C", 0.8333, 0.1667, 0.4208], ["Si", 1.0, 0.5, 0.3794], ["Si", 0.1667, 0.8333, 0.3794], ["Si", 0.0, 0.0, 0.3794], ["Si", 0.1667, 0.3333, 0.3794], ["Si", 0.3333, 0.6667, 0.3794], ["Si", 0.3333, 0.1667, 0.3794], ["Si", 0.5, 0.5, 0.3794], ["Si", 0.6667, 0.8333, 0.3794], ["Si", 0.5, 1.0, 0.3794], ["Si", 0.6667, 0.3333, 0.3794], ["Si", 0.8333, 0.6667, 0.3794], ["Si", 0.8333, 0.1667, 0.3794], ["C", 0.1667, 0.6667, 0.3656], ["C", 0.3333, 0.0, 0.3656], ["C", 0.1667, 0.1667, 0.3656], ["C", 0.3333, 0.5, 0.3656], ["C", 0.5, 0.8333, 0.3656], ["C", 0.5, 0.3333, 0.3656], ["C", 0.6667, 0.6667, 0.3656], ["C", 0.8333, 0.0, 0.3656], ["C", 0.6667, 0.1667, 0.3656], ["C", 0.8333, 0.5, 0.3656], ["C", 0.0, 0.8333, 0.3656], ["C", 0.0, 0.3333, 0.3656], ["H", 0.1667, 0.6667, 0.3422], ["H", 0.3333, 0.0, 0.3422], ["H", 0.1667, 0.1667, 0.3422], ["H", 0.3333, 0.5, 0.3422], ["H", 0.5, 0.8333, 0.3422], ["H", 0.5, 0.3333, 0.3422], ["H", 0.6667, 0.6667, 0.3422], ["H", 0.8333, 0.0, 0.3422], ["H", 0.6667, 0.1667, 0.3422], ["H", 0.8333, 0.5, 0.3422], ["H", 0.0, 0.8333, 0.3422], ["H", 0.0, 0.3333, 0.3422], ["Si", 0.0031, 0.5032, 0.0016], ["Si", 0.1659, 0.8312, 0.9986], ["Si", 0.0047, 0.0007, 0.0011], ["Si", 0.1599, 0.3281, 0.0024], ["Si", 0.3312, 0.6649, 0.0005], ["Si", 0.3367, 0.165, 0.0032], ["Si", 0.4924, 0.4922, 0.9992], ["Si", 0.6666, 0.8377, 0.9949], ["Si", 0.4989, 0.0001, 0.9973], ["Si", 0.6643, 0.3316, 0.001], ["Si", 0.8291, 0.6627, 0.9993], ["Si", 0.8258, 0.17, 1.0], ["C", 0.1674, 0.6679, 0.0148], ["C", 0.3328, 0.9968, 0.0136], ["C", 0.1677, 0.166, 0.0149], ["C", 0.3291, 0.4959, 0.0135], ["C", 0.5016, 0.8341, 0.012], ["C", 0.5003, 0.3344, 0.0153], ["C", 0.6612, 0.6658, 0.0107], ["C", 0.8345, 0.0019, 0.011], ["C", 0.6612, 0.1641, 0.0145], ["C", 0.833, 0.4995, 0.0136], ["C", 0.9973, 0.8315, 0.0133], ["C", 0.9964, 0.3322, 0.0146], ["Si", 0.1669, 0.6675, 0.0553], ["Si", 0.3337, 0.9986, 0.0548], ["Si", 0.1667, 0.1664, 0.0559], ["Si", 0.3326, 0.4992, 0.0551], ["Si", 0.501, 0.8341, 0.0539], ["Si", 0.5005, 0.3339, 0.0557], ["Si", 0.665, 0.6669, 0.0538], ["Si", 0.8326, 0.9995, 0.0541], ["Si", 0.6649, 0.1656, 0.0551], ["Si", 0.8333, 0.5, 0.055], ["Si", 0.9996, 0.8328, 0.0548], ["Si", 0.999, 0.3332, 0.0555], ["C", 0.1667, 0.5, 0.0688], ["C", 0.3333, 0.8333, 0.0688], ["C", 0.1667, 1.0, 0.0688], ["C", 0.3333, 0.3333, 0.0688], ["C", 0.5, 0.6667, 0.0688], ["C", 0.5, 0.1667, 0.0688], ["C", 0.6667, 0.5, 0.0688], ["C", 0.8333, 0.8333, 0.0688], ["C", 0.6667, 1.0, 0.0688], ["C", 0.8333, 0.3333, 0.0688], ["C", 0.0, 0.6667, 0.0688], ["C", 0.0, 0.1667, 0.0688], ["Si", 0.1667, 0.5, 0.1102], ["Si", 0.3333, 0.8333, 0.1102], ["Si", 0.1667, 1.0, 0.1102], ["Si", 0.3333, 0.3333, 0.1102], ["Si", 0.5, 0.6667, 0.1102], ["Si", 0.5, 0.1667, 0.1102], ["Si", 0.6667, 0.5, 0.1102], ["Si", 0.8333, 0.8333, 0.1102], ["Si", 0.6667, 1.0, 0.1102], ["Si", 0.8333, 0.3333, 0.1102], ["Si", 0.0, 0.6667, 0.1102], ["Si", 0.0, 0.1667, 0.1102], ["C", 0.1667, 0.6667, 0.124], ["C", 0.3333, 0.0, 0.124], ["C", 0.1667, 0.1667, 0.124], ["C", 0.3333, 0.5, 0.124], ["C", 0.5, 0.8333, 0.124], ["C", 0.5, 0.3333, 0.124], ["C", 0.6667, 0.6667, 0.124], ["C", 0.8333, 0.0, 0.124], ["C", 0.6667, 0.1667, 0.124], ["C", 0.8333, 0.5, 0.124], ["C", 0.0, 0.8333, 0.124], ["C", 0.0, 0.3333, 0.124], ["Si", 0.1667, 0.6667, 0.1653], ["Si", 0.3333, 0.0, 0.1653], ["Si", 0.1667, 0.1667, 0.1653], ["Si", 0.3333, 0.5, 0.1653], ["Si", 0.5, 0.8333, 0.1653], ["Si", 0.5, 0.3333, 0.1653], ["Si", 0.6667, 0.6667, 0.1653], ["Si", 0.8333, 0.0, 0.1653], ["Si", 0.6667, 0.1667, 0.1653], ["Si", 0.8333, 0.5, 0.1653], ["Si", 0.0, 0.8333, 0.1653], ["Si", 0.0, 0.3333, 0.1653], ["C", 1.0, 0.5, 0.179], ["C", 0.1667, 0.8333, 0.179], ["C", 0.0, 0.0, 0.179], ["C", 0.1667, 0.3333, 0.179], ["C", 0.3333, 0.6667, 0.179], ["C", 0.3333, 0.1667, 0.179], ["C", 0.5, 0.5, 0.179], ["C", 0.6667, 0.8333, 0.179], ["C", 0.5, 1.0, 0.179], ["C", 0.6667, 0.3333, 0.179], ["C", 0.8333, 0.6667, 0.179], ["C", 0.8333, 0.1667, 0.179], ["Si", 1.0, 0.5, 0.2205], ["Si", 0.1667, 0.8333, 0.2205], ["Si", 0.0, 0.0, 0.2205], ["Si", 0.1667, 0.3333, 0.2205], ["Si", 0.3333, 0.6667, 0.2205], ["Si", 0.3333, 0.1667, 0.2205], ["Si", 0.5, 0.5, 0.2205], ["Si", 0.6667, 0.8333, 0.2205], ["Si", 0.5, 1.0, 0.2205], ["Si", 0.6667, 0.3333, 0.2205], ["Si", 0.8333, 0.6667, 0.2205], ["Si", 0.8333, 0.1667, 0.2205], ["C", 0.1667, 0.6667, 0.2343], ["C", 0.3333, 0.0, 0.2343], ["C", 0.1667, 0.1667, 0.2343], ["C", 0.3333, 0.5, 0.2343], ["C", 0.5, 0.8333, 0.2343], ["C", 0.5, 0.3333, 0.2343], ["C", 0.6667, 0.6667, 0.2343], ["C", 0.8333, 0.0, 0.2343], ["C", 0.6667, 0.1667, 0.2343], ["C", 0.8333, 0.5, 0.2343], ["C", 0.0, 0.8333, 0.2343], ["C", 0.0, 0.3333, 0.2343], ["H", 0.1667, 0.6667, 0.2577], ["H", 0.3333, 0.0, 0.2577], ["H", 0.1667, 0.1667, 0.2577], ["H", 0.3333, 0.5, 0.2577], ["H", 0.5, 0.8333, 0.2577], ["H", 0.5, 0.3333, 0.2577], ["H", 0.6667, 0.6667, 0.2577], ["H", 0.8333, 0.0, 0.2577], ["H", 0.6667, 0.1667, 0.2577], ["H", 0.8333, 0.5, 0.2577], ["H", 0.0, 0.8333, 0.2577], ["H", 0.0, 0.3333, 0.2577], ["O", 0.9726, 0.5196, 0.8492], ["Si", 0.9876, 0.8265, 0.6485], ["Si", 0.5972, 0.4937, 0.8326], ["Si", 0.1067, 0.7602, 0.7982], ["Si", 0.2144, 0.7334, 0.6594], ["O", 0.5019, 0.0243, 0.6365], ["O", 0.0162, 0.1683, 0.8444], ["N", 0.037, 0.7074, 0.9085], ["O", 0.932, 0.3259, 0.8139], ["O", 0.2866, 0.0034, 0.757], ["O", 0.1737, 0.3516, 0.6355], ["Si", 0.8944, 0.8601, 0.7089], ["O", 0.79, 0.3629, 0.7425], ["O", 0.4877, 0.5673, 0.7714], ["Si", 0.3342, 0.21, 0.6732], ["Hf", 0.3803, 0.2858, 0.8832], ["Hf", 0.9797, 0.3412, 0.9387], ["O", 0.7246, 0.1637, 0.6793], ["O", 0.0223, 0.5044, 0.9657], ["Si", 0.8169, 0.6846, 0.7936], ["O", 0.2546, 0.3652, 0.8197], ["N", 0.6709, 0.8668, 0.9559], ["O", 0.5547, 0.4844, 0.6379], ["N", 0.5188, 0.6004, 0.8289], ["N", 0.7406, 0.5468, 0.7673], ["Hf", 0.7853, 0.0061, 0.6589], ["N", 0.1352, 0.5872, 0.6838], ["O", 0.3265, 0.6586, 0.9655], ["N", 0.6653, 0.9877, 0.9082], ["O", 0.1505, 0.1188, 0.7982], ["N", 0.3332, 0.6952, 0.6392], ["Si", 0.3391, 0.5069, 0.8412], ["N", 0.7789, 0.4738, 0.6824], ["Si", 0.5534, 0.7012, 0.7966], ["N", 0.1043, 0.4908, 0.9091], ["N", 0.9675, 0.9691, 0.6382], ["O", 0.991, 0.8194, 0.6846], ["O", 0.0444, 0.6534, 0.7297], ["O", 0.0732, 0.1884, 0.7409], ["O", 0.3056, 0.8562, 0.6841], ["Hf", 0.6193, 0.1931, 0.9323], ["O", 0.3969, 0.7947, 0.917], ["Si", 0.4986, 0.7494, 0.6589], ["Hf", 0.9504, 0.5156, 0.8914], ["Hf", 0.5048, 0.0496, 0.6806], ["N", 0.0044, 0.9036, 0.7376], ["O", 0.8146, 0.3343, 0.915], ["N", 0.2788, 0.8602, 0.808], ["O", 0.0369, 0.0132, 0.9636], ["Si", 0.401, 0.3052, 0.9453], ["N", 0.251, 0.2364, 0.9222], ["O", 0.3406, 0.4428, 0.873], ["Si", 0.6006, 0.0191, 0.8744], ["Si", 0.3742, 0.7911, 0.8258], ["O", 0.2539, 0.1534, 0.8529], ["O", 0.5475, 0.38, 0.8031], ["O", 0.7704, 0.5881, 0.8239], ["Hf", 0.2336, 0.4614, 0.6715], ["O", 0.8656, 0.8703, 0.9137], ["O", 0.0002, 0.4898, 0.6333], ["O", 0.4427, 0.6059, 0.6786], ["O", 0.8558, 0.0593, 0.7987], ["Hf", 0.9806, 0.7996, 0.9384], ["Si", 0.0646, 0.509, 0.823], ["Hf", 0.2774, 0.35, 0.7336], ["Si", 0.5348, 0.8893, 0.9378], ["O", 0.2958, 0.0711, 0.6936], ["N", 0.1355, 0.8084, 0.6376], ["O", 0.741, 0.1043, 0.8504], ["O", 0.6507, 0.3252, 0.9658], ["O", 0.127, 0.2946, 0.9656], ["N", 0.9891, 0.8178, 0.7949], ["O", 0.9519, 0.1293, 0.9262], ["Si", 0.8747, 0.1538, 0.8275], ["O", 0.0018, 0.2966, 0.693], ["O", 0.5671, 0.8927, 0.6803], ["N", 0.8792, 0.0019, 0.6977], ["N", 0.6456, 0.8158, 0.6367], ["O", 0.3446, 0.17, 0.9675], ["O", 0.5122, 0.3082, 0.9202], ["Si", 0.6411, 0.4205, 0.6577], ["O", 0.7532, 0.7006, 0.7133], ["O", 0.3096, 0.1724, 0.6382], ["N", 0.1555, 0.8197, 0.9618], ["N", 0.252, 0.6018, 0.833], ["Hf", 0.1859, 0.9025, 0.7221], ["N", 0.4864, 0.8114, 0.7962], ["Si", 0.9449, 0.1597, 0.7162], ["O", 0.5729, 0.4035, 0.8613], ["Hf", 0.7773, 0.3784, 0.7894], ["O", 0.2246, 0.5042, 0.7288], ["O", 0.8271, 0.6605, 0.9638], ["O", 0.4546, 0.3421, 0.7462], ["Hf", 0.2014, 0.686, 0.935], ["O", 0.4617, 0.4552, 0.9635], ["Hf", 0.4307, 0.9515, 0.7704], ["Si", 0.1032, 0.1602, 0.9428], ["O", 0.541, 0.1209, 0.8875], ["N", 0.2792, 0.3116, 0.6915], ["O", 0.6967, 0.3419, 0.6339], ["Hf", 0.8303, 0.5676, 0.7224], ["O", 0.731, 0.7762, 0.7901], ["N", 0.5095, 0.0072, 0.9592], ["O", 0.4741, 0.8828, 0.8542], ["O", 0.5467, 0.073, 0.7271], ["Hf", 0.8837, 0.3642, 0.6662], ["Si", 0.1682, 0.1954, 0.8297], ["Si", 0.1854, 0.6307, 0.7208], ["O", 0.8182, 0.139, 0.7386], ["Hf", 0.9797, 0.9981, 0.7763], ["O", 0.813, 0.1914, 0.9648], ["Si", 0.6952, 0.1817, 0.7447], ["Si", 0.7917, 0.9571, 0.9259], ["N", 0.0245, 0.5792, 0.7934], ["Si", 0.5522, 0.4558, 0.7707], ["O", 0.5125, 0.2769, 0.6753], ["O", 0.8484, 0.6768, 0.6348], ["O", 0.3037, 0.7817, 0.7376], ["O", 0.8561, 0.1862, 0.6336], ["N", 0.6358, 0.1657, 0.7801]]}, "definitions": "The barrier for holes is the channel's valence edge less the insulator's, and that for electrons is the insulator's conduction edge less the channel's. By our own rule, the glass's valence edge passes over one filled level for every 20 anions, which in oxides usually puts it 0.2 to 0.7 eV under the highest, and with nitrogen can put it further. Its conduction edge passes over up to as many empty levels that are spread over fewer than ten atoms.", "run_times": ["r²SCAN and HSE06 on the channel's crystal (8 atoms): 8 s on 16 vCPUs (Intel Xeon).", "melt, quench and vibrations of the glass with PET-MAD, 6 runs (115 atoms): 2,382 to 3,202 s each on 4 vCPUs (AMD EPYC).", "r²SCAN relaxation of the glass in the DFT code, 6 runs (115 atoms): 391 to 958 s each on 16 vCPUs (Intel Xeon).", "levels of the glass in the DFT code, once with HSE06 and twice with dielectric-dependent PBE0, 6 runs (115 atoms): 568 to 1,178 s each on 16 vCPUs (Intel Xeon).", "melt and quench of the insulator on the channel with PET-MAD, 10 runs (288 atoms): 1,034 to 2,048 s each on 16 vCPUs (AMD EPYC, Intel Xeon).", "r²SCAN relaxation of the stack in the DFT code, 10 runs (384 atoms): 244 to 732 s each on 16 vCPUs (Intel Xeon)."]}